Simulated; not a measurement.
{"material": "amorphous Zr₅₈Cu₄₂", "family": "amorphous metals", "design": {"base": "Zr", "second": "Cu", "second_percent": 42, "third": null, "third_percent": 0, "fourth": null, "fourth_percent": 0}, "nominal_atomic_percent": {"Cu": 42.0, "Zr": 58.0}, "method": "One cell of this glass, which learned potentials quenched from the melt and DFT then relaxed. One cell's values scatter about the glass's. So fast a quench leaves more disorder than a real glass has, and the composition may really crystallise or unmix. VASP then calculated the cells in r²SCAN at one k-point, without spin. A cell counts as relaxed if no force is over 0.15 eV/Å. For the moduli, our DFT code relaxed the atoms of this cell further, to a tolerance of 0.01 eV/Å, in r²SCAN at one k-point, at VASP's volume and with spin treated as in VASP. Atoms moved by up to 1.19 Å, so the moduli are of a slightly different structure from the other values'. Our DFT code then relaxed the atoms again under each of six strains, at ±1%. A cell gives no moduli if an atom then moves by over 0.15 Å. One k-point is coarse for a metal, so a finer mesh could move the moduli either way. The moduli are Voigt's averages, an upper bound. Neighbours are counted within the mean of their solid-angle shells, and their means are over the atoms. The mean bond length averages each kind of bond's median. The formation energy is from the elements' crystals and molecules, whose runs had their own cutoff and k-meshes, with no correction.", "check_against_measurements": {"summary": "Against measurements on amorphous metals, this method's mean error, and its root-mean-square error in a change, were: density 3% high and 9% (31 cases); Young's modulus 9% low and 17% (58 cases, and 2 with no value). Over amorphous materials of all sorts, they were 1% high and 2% for 50 bond lengths, and 1% high and 13% for 53 coordination numbers. No formation energy or thermal conductivity was compared. Magnetisations were compared almost only for alloys rich in Fe, Co and Ni. The spins start parallel, so a dilute alloy can keep a moment here and really be no ferromagnet, as Co₄₅Y₅₅ did, with 0.12 T. Moduli for which DFT relaxed the atoms under strain, as here, weren't compared with measurements. In those that were, a learned potential proposed how the atoms shift, which relaxes them less fully, and so gives stiffer values. So this record's method is probably further below measured moduli, on average, than that comparison shows.", "properties": {"density": {"bar": "missed, with an error in a change of 9%, against a bar of 5.5% and 80% for predicting no change", "least_change_taken_as_resolved": "10%"}, "Young's modulus": {"bar": "unchecked", "least_change_taken_as_resolved": "22%"}}}, "atoms_in_the_cell": {"Cu": 42, "Zr": 58}, "density_g_per_cm3": 7.237, "youngs_modulus_gpa": 64.563, "mean_coordination": 12.44, "mean_bond_length_angstrom": 2.972, "formation_energy_ev_per_atom": -0.03, "bulk_modulus_gpa": 112.305, "shear_modulus_gpa": 22.99, "failures": [], "structure_from_the_learned_potential": {"cubic_cell_side_angstrom": 12.238, "positions_angstrom": {"Cu": [[6.835, 2.725, 4.779], [6.064, 11.792, 6.367], [9.578, 9.705, 8.824], [1.273, 5.997, 6.048], [5.152, 0.683, 8.518], [1.095, 1.311, 1.228], [5.692, 9.319, 5.88], [9.449, 3.656, 10.88], [11.813, 4.278, 6.318], [6.18, 2.922, 2.371], [7.51, 9.577, 7.44], [7.074, 11.069, 11.821], [4.945, 5.143, 2.192], [3.324, 0.878, 0.004], [8.038, 3.819, 0.85], [0.008, 5.238, 3.963], [10.398, 9.685, 3.191], [8.622, 8.642, 0.377], [2.415, 6.675, 8.434], [7.818, 10.315, 4.965], [3.239, 11.976, 9.935], [5.558, 0.737, 10.959], [4.838, 3.944, 4.265], [7.194, 0.287, 4.211], [9.049, 11.442, 7.014], [3.69, 10.847, 5.556], [2.949, 9.02, 3.739], [10.051, 4.615, 2.877], [11.59, 5.162, 11.11], [1.105, 3.707, 2.359], [0.811, 0.382, 9.437], [7.601, 7.564, 5.689], [12.105, 5.601, 8.62], [4.492, 7.887, 1.899], [1.815, 4.946, 10.249], [1.642, 3.321, 12.154], [0.595, 10.376, 2.752], [10.376, 7.068, 2.943], [11.863, 9.614, 10.043], [11.556, 0.873, 11.47], [9.296, 3.47, 5.257], [6.3, 9.277, 1.01]], "Zr": [[11.738, 1.714, 6.791], [1.312, 0.749, 4.116], [7.587, 5.606, 10.18], [3.416, 2.352, 10.027], [9.412, 5.997, 0.635], [4.81, 2.718, 7.047], [1.928, 3.83, 7.801], [2.139, 8.522, 1.168], [12.178, 8.02, 7.466], [8.303, 11.051, 1.986], [3.033, 8.206, 6.33], [7.503, 11.73, 9.283], [2.967, 11.493, 2.319], [5.591, 3.526, 12.055], [10.229, 7.393, 10.371], [2.489, 0.565, 7.234], [9.906, 1.122, 9.244], [8.049, 1.612, 6.748], [5.683, 7.402, 7.885], [6.982, 2.767, 9.365], [11.563, 11.12, 7.854], [2.038, 3.226, 5.086], [3.416, 2.676, 2.097], [4.597, 1.079, 4.425], [10.239, 12.018, 4.655], [11.425, 2.591, 3.86], [0.343, 7.951, 4.058], [5.485, 10.292, 3.412], [7.987, 8.148, 3.07], [2.653, 6.01, 3.44], [9.802, 4.153, 8.215], [4.355, 10.485, 11.878], [7.142, 4.842, 6.842], [5.718, 0.485, 1.447], [0.983, 10.375, 5.533], [10.066, 9.144, 5.755], [8.719, 1.944, 2.783], [5.33, 7.163, 4.295], [11.103, 3.048, 0.73], [0.063, 2.91, 9.857], [9.88, 10.872, 11.296], [7.489, 5.037, 3.456], [4.138, 7.807, 10.523], [11.064, 12.217, 1.786], [10.017, 6.05, 5.417], [4.025, 5.375, 6.203], [4.637, 4.971, 9.412], [7.18, 8.74, 10.352], [8.94, 7.216, 7.952], [11.348, 8.859, 0.816], [6.332, 6.662, 0.55], [3.148, 5.577, 0.22], [1.18, 11.201, 11.814], [1.004, 7.477, 10.763], [8.453, 1.283, 12.012], [4.899, 10.287, 8.393], [2.064, 9.847, 8.792], [0.257, 6.006, 1.33]]}}, "structure_relaxed_by_dft": {"cubic_cell_side_angstrom": 12.224, "positions_angstrom": {"Cu": [[6.88, 2.794, 4.723], [6.004, 11.801, 6.355], [9.568, 9.628, 8.789], [1.274, 6.023, 6.141], [5.191, 0.687, 8.521], [1.096, 1.316, 1.196], [5.622, 9.336, 5.861], [9.549, 3.545, 10.845], [11.815, 4.263, 6.319], [6.176, 3.068, 2.321], [7.427, 9.557, 7.464], [7.005, 11.081, 11.835], [4.88, 5.223, 2.277], [3.307, 1.002, 0.004], [7.899, 3.771, 0.606], [0.104, 5.218, 4.078], [10.405, 9.721, 3.147], [8.658, 8.46, 0.424], [2.519, 6.723, 8.447], [7.708, 10.316, 4.998], [3.219, 11.962, 9.974], [5.53, 0.751, 10.942], [4.865, 3.993, 4.302], [7.2, 0.295, 4.194], [9.002, 11.371, 7.042], [3.675, 10.878, 5.446], [2.935, 9.044, 3.664], [10.183, 4.687, 2.98], [11.662, 5.039, 11.04], [1.057, 3.667, 2.418], [0.749, 0.165, 9.439], [7.53, 7.517, 5.716], [12.16, 5.597, 8.586], [4.465, 7.902, 1.795], [1.92, 4.885, 10.197], [1.68, 3.314, 12.132], [0.573, 10.43, 2.653], [10.228, 7.153, 2.923], [11.878, 9.568, 10.01], [11.482, 0.848, 11.434], [9.316, 3.488, 5.309], [6.376, 9.17, 0.929]], "Zr": [[11.829, 1.669, 6.741], [1.259, 0.796, 4.048], [7.688, 5.54, 10.249], [3.435, 2.377, 9.936], [9.473, 5.807, 0.688], [4.924, 2.664, 6.959], [1.947, 3.827, 7.736], [2.04, 8.52, 1.175], [12.111, 8.012, 7.43], [8.25, 11.081, 2.038], [2.977, 8.295, 6.251], [7.529, 11.701, 9.305], [2.979, 11.594, 2.342], [5.399, 3.507, 12.002], [10.238, 7.301, 10.353], [2.525, 0.497, 7.237], [9.928, 1.097, 9.159], [8.032, 1.576, 6.712], [5.526, 7.454, 7.908], [7.04, 2.751, 9.393], [11.563, 11.037, 7.756], [2.112, 3.19, 5.088], [3.416, 2.808, 2.147], [4.646, 1.082, 4.391], [10.153, 12.042, 4.646], [11.342, 2.573, 3.923], [0.287, 7.923, 4.05], [5.435, 10.296, 3.288], [7.853, 8.194, 3.106], [2.589, 6.086, 3.554], [9.883, 4.137, 8.244], [4.328, 10.48, 12.007], [7.155, 4.846, 6.812], [5.673, 0.597, 1.458], [0.953, 10.414, 5.362], [9.986, 9.124, 5.709], [8.707, 2.023, 2.711], [5.278, 7.192, 4.237], [11.123, 3.012, 0.751], [0.195, 2.738, 9.773], [9.853, 10.781, 11.282], [7.578, 5.127, 3.43], [4.173, 7.764, 10.737], [10.996, 0.014, 1.757], [10.024, 6.114, 5.466], [4.052, 5.446, 6.255], [4.744, 5.024, 9.397], [7.224, 8.703, 10.368], [8.858, 7.193, 7.999], [11.31, 8.857, 0.76], [6.379, 6.529, 0.586], [3.068, 5.589, 0.312], [1.19, 11.221, 11.846], [0.999, 7.377, 10.728], [8.453, 1.228, 11.96], [4.837, 10.332, 8.407], [2.122, 9.714, 8.922], [0.215, 6.006, 1.377]]}}, "run_times": ["tight r²SCAN relaxation in our DFT code, 6 runs (100 atoms): 53 to 195 s each on 16 vCPUs (AMD EPYC, Intel Xeon).", "r²SCAN relaxations in our DFT code at a strain of each sign, 27 runs (100 atoms): 70 to 215 s each on 16 vCPUs (AMD EPYC, Intel Xeon)."]}